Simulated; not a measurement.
{"material": "In on diamond(111)", "family": "contacts to diamond", "design": {"semiconductor": "diamond", "face": "(111)", "contact": "In", "termination": null}, "name": "In on diamond(111)", "semiconductor": "diamond", "semiconductor_face": "(111)", "contact": "In", "contact_structure": "body-centred tetragonal", "contact_space_group": "I4/mmm", "spin": "none, so any magnetic order is left out", "terminating_element": null, "segregated_element": null, "method": "Periodic cells of alternating semiconductor and contact, each with two interfaces and its own orientation of the contact, which takes the strain. The learned potential PET-MAD chose each cell's endings and arrangement. Our DFT code then relaxed all but the semiconductor's middle in r²SCAN (PAW, 480 eV). A barrier joins r²SCAN's Fermi level to the bulk's HSE06 band edges through the electrostatic potential in that middle, with spin–orbit coupling in the valence edge. It and the interface energy are means of the cell's two interfaces. The interface energy is against the bulk semiconductor and the strained contact, whose strain energy is the learned potential's, at the chemical potentials given, which are in the middle of any range that is left free, and against the pure element for any added atoms. That with no reservoir has each cell at the potentials that favour it least, of those that the two crystals allow. A relaxation has settled once its forces are under 0.12 eV/Å and the next step promises under 0.03 eV, or once they are under 0.35 eV/Å and two steps have gained under 0.03 eV.", "check_against_measurements": {"summary": "This method failed its comparison with measurements on such contacts. Against published hole barriers of 38 contacts on bare or terminated diamond, it was 0.62 eV off (root mean square), and 0.31 eV too high on average. The difference between two contacts or terminations was 0.66 eV off, which ties with the 0.67 eV of predicting none. Compounds and interface energies are unchecked. That comparison came before terminated faces were made to keep their order, and a rerun of most of those cases was no better. The calculated gap is 5.30 eV, against a measured 5.47 (as quoted by Baumann and Nemanich, Journal of Applied Physics 83, 2072, 1998). So these values are this method's, and aren't known to be a real contact's.", "properties": {}}, "notes": ["every interface is clean and at 0 K; the search lets the outer 3 to 4 Å of each crystal mix, which for a reactive metal can take up most or all of the contact, as that may be only 11 Å thick", "the search is short and can miss the lowest arrangement, and the barriers have no image lowering or band bending", "the k-mesh is shifted to leave out the zone's centre, so states at a band's very edge aren't sampled; a negative barrier means that the Fermi level lies in the band, and its size is rough", "VASP supplied the band edges' small steps from the k-mesh to the true extrema, and the spin–orbit shift"], "caution": "Some of these results are doubtful; see the notes after them.", "electron_barrier_eV": 4.06, "hole_barrier_eV": 1.23, "hse06_band_gap_eV": 5.3, "interface_energy_J_per_m2": 3.43, "interface_energy_with_no_reservoir_J_per_m2": 3.43, "values_are": "means over the cells", "cells_without_a_result": 0, "barrier_standard_error_eV": 0.07, "barrier_standard_error_is": "from the 0.14 eV by which such a contact's cells usually scatter", "chemical_potentials_against_the_elements_eV": {"C": 0.0, "In": 0.0}, "cells": [{"contact_face": "(101)", "contact_strains_percent": [2.7, -3.2], "area_angstrom2": 38.4, "formula": "C140In24", "electron_barrier_eV": 4.08, "hole_barrier_eV": 1.21, "interface_energy_J_per_m2": 3.45, "k_mesh": [6, 6, 1], "largest_force_eV_per_angstrom": 0.23, "relaxation_settled": true, "thickest_mixed_layer_angstrom": 0.0, "contact_atoms": 24, "contact_atoms_over_3.6_angstrom_from_the_semiconductors": 16, "structure_from_the_learned_potential": {"lattice_angstrom": [[-1.259, 6.541, 0.0], [-5.035, -4.361, 0.0], [-2.266, 0.022, 36.856]], "species": ["In", "In", "In", "In", "In", "In", "In", "In", "C", "C", "C", "C", "C", "C", "C", "C", "C", "C", "C", "C", "C", "C", "C", "C", "C", "C", "C", "C", "C", "C", "C", "C", "C", "C", "C", "C", "C", "C", "C", "C", "C", "C", "C", "C", "C", "C", "C", "C", "C", "C", "C", "C", "C", "C", "C", "C", "C", "C", "C", "C", "C", "C", "C", "C", "C", "C", "C", "C", "C", "C", "C", "C", "C", "C", "C", "C", "C", "C", "C", "C", "C", "C", "C", "C", "C", "C", "C", "C", "C", "C", "C", "C", "C", "C", "C", "C", "C", "C", "C", "C", "C", "C", "C", "C", "C", "C", "C", "C", "C", "C", "C", "C", "C", "C", "C", "C", "C", "C", "C", "C", "C", "C", "C", "C", "C", "C", "C", "C", "C", "C", "C", "C", "C", "C", "C", "C", "C", "C", "C", "C", "C", "C", "C", "C", "C", "C", "C", "C", "In", "In", "In", "In", "In", "In", "In", "In", "In", "In", "In", "In", "In", "In", "In", "In"], "cartesian_positions_angstrom": [[-1.171, 0.497, -15.396], [-1.834, 3.916, -15.348], [-4.267, 1.638, -15.311], [-3.748, -1.672, -15.263], [-1.363, 2.214, -12.826], [-2.07, 5.481, -12.579], [-3.862, -0.037, -12.582], [-4.58, 3.162, -12.555], [-1.26, 2.178, -10.542], [-2.527, -0.001, -10.518], [-5.019, -0.002, -10.518], [-2.506, 4.371, -10.514], [-3.769, -2.197, -10.512], [-3.785, 2.187, -10.506], [-6.29, 2.172, -10.514], [-1.258, 0.723, -10.081], [-2.517, 2.911, -10.085], [-5.029, -1.46, -10.08], [-2.514, -1.457, -10.063], [-3.774, 0.736, -10.034], [-1.244, 5.084, -10.042], [-5.04, 2.903, -10.018], [-2.522, 2.91, -8.483], [-1.265, 0.727, -8.477], [-5.039, -1.456, -8.479], [-2.523, -1.45, -8.476], [-3.779, 0.73, -8.462], [-1.26, 5.085, -8.465], [-5.045, 2.904, -8.454], [-3.778, 3.637, -7.973], [-3.78, -0.728, -7.968], [-1.265, -0.728, -7.969], [-1.264, 3.631, -7.97], [-2.521, 1.457, -7.971], [-5.043, -2.903, -7.965], [-5.04, 1.45, -7.956], [-3.784, 3.636, -6.424], [-3.786, -0.727, -6.419], [-1.273, -0.725, -6.419], [-1.268, 3.635, -6.419], [-2.522, 1.456, -6.421], [-5.046, 1.45, -6.414], [-5.044, -2.906, -6.415], [-2.53, 0.004, -5.905], [-1.267, 2.184, -5.906], [-5.044, -0.003, -5.904], [-2.527, 4.361, -5.908], [-3.783, -2.178, -5.905], [-3.785, 2.181, -5.91], [-0.012, -0.001, -5.908], [-5.038, 0.002, -4.366], [-1.263, 2.182, -4.369], [-2.525, 0.003, -4.366], [-3.783, 2.182, -4.372], [-5.044, -4.361, -4.369], [-2.52, 4.358, -4.367], [-3.781, -2.179, -4.367], [-5.041, -1.452, -3.855], [-1.263, 5.086, -3.857], [-3.782, 0.729, -3.853], [-5.043, 2.906, -3.855], [-1.265, 0.73, -3.858], [-2.524, 2.903, -3.857], [-2.52, -1.455, -3.854], [-5.036, -1.454, -2.313], [-1.259, 5.088, -2.313], [-3.777, 0.727, -2.313], [-5.036, 2.907, -2.313], [-1.259, 0.727, -2.313], [-2.518, 2.907, -2.313], [-2.518, -1.454, -2.313], [-3.777, -0.727, -1.799], [-5.036, 1.454, -1.799], [-2.518, 1.454, -1.799], [-3.777, 3.634, -1.799], [-5.036, -2.907, -1.799], [-1.259, 3.634, -1.799], [-1.259, -0.727, -1.799], [-3.777, -0.727, -0.257], [-5.036, 1.454, -0.257], [-2.518, 1.454, -0.257], [-3.777, 3.634, -0.257], [-5.036, -2.907, -0.257], [-1.259, 3.634, -0.257], [-1.259, -0.727, -0.257], [-2.518, 0.0, 0.257], [-3.777, 2.18, 0.257], [-1.259, 2.18, 0.257], [-2.518, 4.361, 0.257], [-3.777, -2.18, 0.257], [-5.036, 0.0, 0.257], [-1.259, 6.541, 0.257], [-2.518, 0.0, 1.799], [-3.777, 2.18, 1.799], [-1.259, 2.18, 1.799], [-2.518, 4.361, 1.799], [-3.777, -2.18, 1.799], [-5.036, 0.0, 1.799], [-1.259, 6.541, 1.799], [-1.259, 0.727, 2.313], [-2.518, 2.907, 2.313], [-5.036, -1.454, 2.313], [-1.259, 5.088, 2.313], [-2.518, -1.454, 2.313], [-3.777, 0.727, 2.313], [-5.036, 2.907, 2.313], [-1.253, 0.726, 3.857], [-2.51, 2.911, 3.854], [-5.03, -1.458, 3.858], [-1.248, 5.087, 3.854], [-2.51, -1.449, 3.855], [-3.773, 0.728, 3.854], [-5.026, 2.909, 3.859], [-1.25, 3.634, 4.368], [-5.03, 1.456, 4.371], [-1.246, -0.728, 4.366], [-5.03, -2.911, 4.37], [-3.768, 3.638, 4.368], [-2.514, 1.456, 4.365], [-3.773, -0.725, 4.366], [-1.254, 3.638, 5.914], [-2.514, 1.453, 5.903], [-1.251, -0.732, 5.911], [-5.032, 1.446, 5.919], [-3.771, 3.631, 5.913], [-5.035, -2.912, 5.913], [-3.773, -0.732, 5.914], [-2.509, -0.0, 6.4], [-3.772, 2.175, 6.408], [-1.263, 2.182, 6.408], [-3.774, -2.184, 6.409], [-2.513, 4.359, 6.426], [-5.027, -0.007, 6.424], [-5.029, -4.362, 6.419], [-2.518, 0.019, 7.967], [-1.268, 2.194, 7.984], [-3.777, 2.183, 7.982], [-3.774, -2.168, 8.001], [-2.528, 4.375, 8.027], [-5.04, 0.005, 8.031], [-5.034, -4.349, 8.028], [-2.525, -1.424, 8.459], [-2.53, 2.916, 8.457], [-3.774, 0.73, 8.45], [-1.265, 0.747, 8.46], [-5.044, -1.458, 8.461], [-5.025, 2.92, 8.47], [-1.266, 5.096, 8.491], [-3.029, -0.283, 10.503], [-3.721, 2.916, 10.52], [-0.519, 1.818, 10.522], [-1.203, 5.074, 10.77], [-2.601, -1.967, 13.214], [-3.348, 1.27, 13.274], [-0.745, 3.372, 13.32], [-0.154, 0.246, 13.327], [-4.512, -2.609, 16.061], [-2.039, -0.412, 16.041], [-5.193, 0.678, 16.026], [-2.659, 2.854, 16.047], [-4.11, -0.923, 18.726], [-1.549, 1.241, 18.76], [-4.698, 2.342, 18.79], [-2.191, 4.513, 18.766]]}, "structure_relaxed_in_r2scan": {"lattice_angstrom": [[-1.259, 6.541, 0.0], [-5.035, -4.361, 0.0], [-3.498, 0.273, 36.835]], "species": ["In", "In", "In", "In", "In", "In", "In", "In", "C", "C", "C", "C", "C", "C", "C", "C", "C", "C", "C", "C", "C", "C", "C", "C", "C", "C", "C", "C", "C", "C", "C", "C", "C", "C", "C", "C", "C", "C", "C", "C", "C", "C", "C", "C", "C", "C", "C", "C", "C", "C", "C", "C", "C", "C", "C", "C", "C", "C", "C", "C", "C", "C", "C", "C", "C", "C", "C", "C", "C", "C", "C", "C", "C", "C", "C", "C", "C", "C", "C", "C", "C", "C", "C", "C", "C", "C", "C", "C", "C", "C", "C", "C", "C", "C", "C", "C", "C", "C", "C", "C", "C", "C", "C", "C", "C", "C", "C", "C", "C", "C", "C", "C", "C", "C", "C", "C", "C", "C", "C", "C", "C", "C", "C", "C", "C", "C", "C", "C", "C", "C", "C", "C", "C", "C", "C", "C", "C", "C", "C", "C", "C", "C", "C", "C", "C", "C", "C", "C", "In", "In", "In", "In", "In", "In", "In", "In", "In", "In", "In", "In", "In", "In", "In", "In"], "cartesian_positions_angstrom": [[-1.146, 0.487, -15.319], [-1.812, 3.904, -15.345], [-4.236, 1.601, -15.28], [-3.722, -1.688, -15.257], [-1.356, 2.211, -12.824], [-2.055, 5.458, -12.586], [-3.894, -0.023, -12.593], [-4.544, 3.213, -12.564], [-1.264, 2.181, -10.54], [-2.537, -0.004, -10.51], [-5.027, 0.0, -10.513], [-2.512, 4.374, -10.508], [-3.775, -2.195, -10.504], [-3.786, 2.188, -10.503], [-6.296, 2.172, -10.498], [-1.268, 0.724, -10.087], [-2.523, 2.913, -10.084], [-5.037, -1.456, -10.083], [-2.522, -1.457, -10.064], [-3.781, 0.736, -10.041], [-1.248, 5.083, -10.043], [-5.042, 2.901, -10.022], [-2.522, 2.91, -8.482], [-1.265, 0.727, -8.482], [-5.041, -1.456, -8.484], [-2.528, -1.452, -8.474], [-3.78, 0.732, -8.467], [-1.26, 5.086, -8.468], [-5.048, 2.901, -8.458], [-3.784, 3.633, -7.976], [-3.787, -0.725, -7.97], [-1.266, -0.729, -7.976], [-1.262, 3.632, -7.973], [-2.522, 1.456, -7.974], [-5.045, -2.907, -7.971], [-5.042, 1.45, -7.958], [-3.779, 3.633, -6.427], [-3.776, -0.724, -6.421], [-1.259, -0.727, -6.425], [-1.26, 3.632, -6.421], [-2.521, 1.456, -6.423], [-5.038, 1.454, -6.416], [-5.04, -2.906, -6.423], [-2.515, 0.002, -5.912], [-1.262, 2.179, -5.91], [-5.037, -0.0, -5.911], [-2.521, 4.359, -5.914], [-3.779, -2.179, -5.914], [-3.779, 2.182, -5.906], [-0.003, 0.002, -5.908], [-5.033, -0.0, -4.37], [-1.258, 2.183, -4.369], [-2.517, 0.001, -4.37], [-3.774, 2.181, -4.364], [-5.037, -4.36, -4.365], [-2.516, 4.362, -4.37], [-3.778, -2.177, -4.372], [-5.036, -1.452, -3.854], [-1.256, 5.087, -3.856], [-3.775, 0.726, -3.854], [-5.034, 2.91, -3.857], [-1.26, 0.73, -3.856], [-2.515, 2.909, -3.854], [-2.518, -1.453, -3.857], [-5.036, -1.454, -2.313], [-1.259, 5.088, -2.313], [-3.777, 0.727, -2.313], [-5.036, 2.907, -2.313], [-1.259, 0.727, -2.313], [-2.518, 2.907, -2.313], [-2.518, -1.454, -2.313], [-3.777, -0.727, -1.799], [-5.036, 1.454, -1.799], [-2.518, 1.454, -1.799], [-3.777, 3.634, -1.799], [-5.036, -2.907, -1.799], [-1.259, 3.634, -1.799], [-1.259, -0.727, -1.799], [-3.777, -0.727, -0.257], [-5.036, 1.454, -0.257], [-2.518, 1.454, -0.257], [-3.777, 3.634, -0.257], [-5.036, -2.907, -0.257], [-1.259, 3.634, -0.257], [-1.259, -0.727, -0.257], [-2.518, 0.0, 0.257], [-3.777, 2.18, 0.257], [-1.259, 2.18, 0.257], [-2.518, 4.361, 0.257], [-3.777, -2.18, 0.257], [-5.036, 0.0, 0.257], [-1.259, 6.541, 0.257], [-2.518, 0.0, 1.799], [-3.777, 2.18, 1.799], [-1.259, 2.18, 1.799], [-2.518, 4.361, 1.799], [-3.777, -2.18, 1.799], [-5.036, 0.0, 1.799], [-1.259, 6.541, 1.799], [-1.259, 0.727, 2.313], [-2.518, 2.907, 2.313], [-5.036, -1.454, 2.313], [-1.259, 5.088, 2.313], [-2.518, -1.454, 2.313], [-3.777, 0.727, 2.313], [-5.036, 2.907, 2.313], [-1.254, 0.728, 3.855], [-2.516, 2.909, 3.855], [-5.029, -1.451, 3.856], [-1.257, 5.087, 3.855], [-2.512, -1.45, 3.855], [-3.774, 0.73, 3.855], [-5.034, 2.907, 3.858], [-1.255, 3.633, 4.365], [-5.036, 1.452, 4.368], [-1.253, -0.726, 4.37], [-5.032, -2.904, 4.369], [-3.775, 3.638, 4.365], [-2.514, 1.454, 4.364], [-3.772, -0.724, 4.368], [-1.255, 3.64, 5.914], [-2.517, 1.455, 5.904], [-1.247, -0.729, 5.918], [-5.033, 1.451, 5.916], [-3.775, 3.636, 5.914], [-5.036, -2.902, 5.92], [-3.77, -0.724, 5.915], [-2.506, 0.004, 6.403], [-3.777, 2.178, 6.407], [-1.267, 2.188, 6.411], [-3.774, -2.177, 6.419], [-2.515, 4.36, 6.426], [-5.03, -0.002, 6.422], [-5.028, -4.359, 6.424], [-2.506, 0.006, 7.967], [-1.269, 2.184, 7.989], [-3.774, 2.173, 7.981], [-3.774, -2.179, 8.01], [-2.519, 4.371, 8.025], [-5.027, -0.007, 8.026], [-5.027, -4.356, 8.03], [-2.522, -1.438, 8.451], [-2.527, 2.912, 8.449], [-3.764, 0.721, 8.443], [-1.256, 0.737, 8.445], [-5.042, -1.469, 8.452], [-5.017, 2.909, 8.458], [-1.252, 5.088, 8.481], [-2.966, -0.301, 10.501], [-3.63, 2.916, 10.536], [-0.421, 1.793, 10.529], [-1.13, 5.049, 10.772], [-2.512, -1.946, 13.213], [-3.282, 1.282, 13.228], [-0.68, 3.354, 13.29], [-0.041, 0.238, 13.279], [-4.599, -2.578, 16.07], [-2.08, -0.366, 15.966], [-5.316, 0.674, 16.014], [-2.778, 2.856, 16.036], [-4.018, -0.758, 18.689], [-1.477, 1.391, 18.787], [-4.686, 2.422, 18.788], [-2.225, 4.617, 18.733]]}}, {"contact_face": "(101)", "contact_strains_percent": [2.7, -3.2], "area_angstrom2": 38.4, "formula": "C140In24", "electron_barrier_eV": 4.09, "hole_barrier_eV": 1.21, "interface_energy_J_per_m2": 3.43, "k_mesh": [6, 6, 1], "largest_force_eV_per_angstrom": 0.24, "relaxation_settled": true, "thickest_mixed_layer_angstrom": 0.0, "contact_atoms": 24, "contact_atoms_over_3.6_angstrom_from_the_semiconductors": 16, "structure_from_the_learned_potential": {"lattice_angstrom": [[-1.259, 6.541, 0.0], [-5.035, -4.361, 0.0], [0.649, -0.956, 36.859]], "species": ["In", "In", "In", "In", "In", "In", "In", "In", "C", "C", "C", "C", "C", "C", "C", "C", "C", "C", "C", "C", "C", "C", "C", "C", "C", "C", "C", "C", "C", "C", "C", "C", "C", "C", "C", "C", "C", "C", "C", "C", "C", "C", "C", "C", "C", "C", "C", "C", "C", "C", "C", "C", "C", "C", "C", "C", "C", "C", "C", "C", "C", "C", "C", "C", "C", "C", "C", "C", "C", "C", "C", "C", "C", "C", "C", "C", "C", "C", "C", "C", "C", "C", "C", "C", "C", "C", "C", "C", "C", "C", "C", "C", "C", "C", "C", "C", "C", "C", "C", "C", "C", "C", "C", "C", "C", "C", "C", "C", "C", "C", "C", "C", "C", "C", "C", "C", "C", "C", "C", "C", "C", "C", "C", "C", "C", "C", "C", "C", "C", "C", "C", "C", "C", "C", "C", "C", "C", "C", "C", "C", "C", "C", "C", "C", "C", "C", "C", "C", "In", "In", "In", "In", "In", "In", "In", "In", "In", "In", "In", "In", "In", "In", "In", "In"], "cartesian_positions_angstrom": [[-4.702, -2.914, -15.401], [-2.986, 2.564, -15.337], [-2.222, -0.663, -15.283], [-5.414, 0.288, -15.285], [-1.279, 2.128, -12.823], [-1.856, 5.38, -12.57], [-4.458, 3.149, -12.57], [-3.756, -0.165, -12.56], [-1.259, 2.175, -10.54], [-3.766, -2.198, -10.518], [-2.509, 4.37, -10.516], [-5.034, -4.377, -10.504], [-2.536, -0.008, -10.515], [-5.021, -0.006, -10.502], [-3.788, 2.18, -10.505], [-1.267, 0.715, -10.084], [-2.519, 2.908, -10.081], [-5.025, -1.467, -10.074], [-2.517, -1.46, -10.057], [-3.775, 0.728, -10.027], [-1.247, 5.075, -10.027], [-5.041, 2.898, -10.024], [-1.266, 0.721, -8.475], [-5.027, -1.462, -8.472], [-2.514, 2.915, -8.474], [-2.519, -1.461, -8.467], [-1.25, 5.079, -8.456], [-5.042, 2.894, -8.453], [-3.773, 0.725, -8.451], [-2.517, 1.46, -7.966], [-3.774, -0.732, -7.962], [-1.249, 3.626, -7.962], [-1.258, -0.734, -7.965], [-3.78, 3.627, -7.964], [-5.04, -2.914, -7.962], [-5.033, 1.442, -7.949], [-1.263, -0.733, -6.416], [-5.04, -2.913, -6.412], [-1.263, 3.631, -6.413], [-3.771, -0.732, -6.416], [-2.519, 1.454, -6.418], [-3.776, 3.629, -6.417], [-5.036, 1.45, -6.41], [-2.521, 4.356, -5.899], [-1.26, 2.177, -5.903], [-0.005, -0.007, -5.902], [-3.778, -2.187, -5.905], [-2.515, 0.001, -5.9], [-3.777, 2.176, -5.902], [-5.034, -0.007, -5.903], [-1.258, 2.187, -4.365], [-5.036, -4.354, -4.363], [-2.514, 4.363, -4.362], [-3.777, -2.171, -4.364], [-2.519, 0.006, -4.36], [-3.78, 2.186, -4.366], [-5.035, 0.007, -4.364], [-5.037, -1.446, -3.853], [-1.259, 5.093, -3.853], [-3.778, 0.734, -3.853], [-5.035, 2.916, -3.854], [-1.26, 0.734, -3.854], [-2.52, 2.908, -3.855], [-2.514, -1.449, -3.855], [-5.036, -1.454, -2.313], [-1.259, 5.088, -2.313], [-3.777, 0.727, -2.313], [-5.036, 2.907, -2.313], [-1.259, 0.727, -2.313], [-2.518, 2.907, -2.313], [-2.518, -1.454, -2.313], [-3.777, -0.727, -1.799], [-5.036, 1.454, -1.799], [-2.518, 1.454, -1.799], [-3.777, 3.634, -1.799], [-5.036, -2.907, -1.799], [-1.259, 3.634, -1.799], [-1.259, -0.727, -1.799], [-3.777, -0.727, -0.257], [-5.036, 1.454, -0.257], [-2.518, 1.454, -0.257], [-3.777, 3.634, -0.257], [-5.036, -2.907, -0.257], [-1.259, 3.634, -0.257], [-1.259, -0.727, -0.257], [-2.518, 0.0, 0.257], [-3.777, 2.18, 0.257], [-1.259, 2.18, 0.257], [-2.518, 4.361, 0.257], [-3.777, -2.18, 0.257], [-5.036, 0.0, 0.257], [-1.259, 6.541, 0.257], [-2.518, 0.0, 1.799], [-3.777, 2.18, 1.799], [-1.259, 2.18, 1.799], [-2.518, 4.361, 1.799], [-3.777, -2.18, 1.799], [-5.036, 0.0, 1.799], [-1.259, 6.541, 1.799], [-1.259, 0.727, 2.313], [-2.518, 2.907, 2.313], [-5.036, -1.454, 2.313], [-1.259, 5.088, 2.313], [-2.518, -1.454, 2.313], [-3.777, 0.727, 2.313], [-5.036, 2.907, 2.313], [-1.26, 0.724, 3.858], [-2.522, 2.904, 3.858], [-5.038, -1.45, 3.857], [-1.262, 5.085, 3.852], [-2.524, -1.458, 3.851], [-3.78, 0.729, 3.854], [-5.042, 2.905, 3.853], [-5.04, 1.452, 4.366], [-2.519, 1.45, 4.376], [-3.775, -0.726, 4.371], [-3.783, 3.633, 4.37], [-1.266, -0.734, 4.368], [-1.264, 3.634, 4.374], [-5.038, -2.904, 4.374], [-5.042, 1.454, 5.901], [-2.517, 1.449, 5.92], [-3.78, -0.727, 5.916], [-1.262, 3.631, 5.919], [-5.039, -2.911, 5.917], [-1.269, -0.731, 5.916], [-3.784, 3.636, 5.916], [-3.784, 2.179, 6.41], [-5.036, 0.005, 6.415], [-5.042, -4.37, 6.414], [-1.26, 2.179, 6.427], [-2.523, -0.003, 6.432], [-3.784, -2.178, 6.426], [-2.523, 4.356, 6.428], [-5.035, 0.006, 7.984], [-3.792, 2.187, 7.982], [-1.264, 6.531, 7.986], [-1.261, 2.178, 8.018], [-2.518, 0.002, 8.036], [-3.789, -2.178, 8.028], [-2.53, 4.348, 8.034], [-3.78, 0.738, 8.459], [-1.262, 5.076, 8.458], [-5.053, 2.904, 8.458], [-1.25, 0.721, 8.471], [-5.046, -1.44, 8.473], [-2.532, 2.889, 8.473], [-2.526, -1.455, 8.496], [-5.6, -0.278, 10.525], [-5.039, -3.553, 10.518], [-3.148, 1.862, 10.528], [-2.5, -1.437, 10.782], [-1.616, 1.361, 13.24], [-4.721, 2.584, 13.262], [-2.113, 4.673, 13.326], [-4.171, -0.754, 13.344], [-5.588, 0.884, 16.088], [-3.054, 3.018, 16.044], [-4.97, -2.419, 16.074], [-2.424, -0.252, 16.008], [-3.862, 1.067, 18.747], [-1.362, 3.29, 18.79], [-3.222, -2.165, 18.75], [-0.74, 0.024, 18.801]]}, "structure_relaxed_in_r2scan": {"lattice_angstrom": [[-1.259, 6.541, 0.0], [-5.035, -4.361, 0.0], [0.711, -0.849, 36.997]], "species": ["In", "In", "In", "In", "In", "In", "In", "In", "C", "C", "C", "C", "C", "C", "C", "C", "C", "C", "C", "C", "C", "C", "C", "C", "C", "C", "C", "C", "C", "C", "C", "C", "C", "C", "C", "C", "C", "C", "C", "C", "C", "C", "C", "C", "C", "C", "C", "C", "C", "C", "C", "C", "C", "C", "C", "C", "C", "C", "C", "C", "C", "C", "C", "C", "C", "C", "C", "C", "C", "C", "C", "C", "C", "C", "C", "C", "C", "C", "C", "C", "C", "C", "C", "C", "C", "C", "C", "C", "C", "C", "C", "C", "C", "C", "C", "C", "C", "C", "C", "C", "C", "C", "C", "C", "C", "C", "C", "C", "C", "C", "C", "C", "C", "C", "C", "C", "C", "C", "C", "C", "C", "C", "C", "C", "C", "C", "C", "C", "C", "C", "C", "C", "C", "C", "C", "C", "C", "C", "C", "C", "C", "C", "C", "C", "C", "C", "C", "C", "In", "In", "In", "In", "In", "In", "In", "In", "In", "In", "In", "In", "In", "In", "In", "In"], "cartesian_positions_angstrom": [[-4.674, -2.803, -15.333], [-2.969, 2.696, -15.322], [-2.23, -0.512, -15.231], [-5.417, 0.389, -15.248], [-1.289, 2.15, -12.839], [-1.865, 5.413, -12.594], [-4.426, 3.255, -12.578], [-3.78, -0.021, -12.557], [-1.259, 2.177, -10.548], [-3.767, -2.196, -10.508], [-2.511, 4.375, -10.516], [-5.042, -4.375, -10.502], [-2.537, -0.001, -10.513], [-5.022, -0.002, -10.499], [-3.782, 2.189, -10.5], [-1.27, 0.723, -10.09], [-2.514, 2.915, -10.089], [-5.033, -1.462, -10.088], [-2.518, -1.453, -10.068], [-3.777, 0.738, -10.03], [-1.251, 5.078, -10.032], [-5.046, 2.897, -10.035], [-1.259, 0.73, -8.487], [-5.031, -1.455, -8.484], [-2.515, 2.909, -8.486], [-2.516, -1.457, -8.479], [-1.254, 5.085, -8.462], [-5.044, 2.905, -8.463], [-3.776, 0.736, -8.462], [-2.514, 1.457, -7.973], [-3.773, -0.726, -7.976], [-1.257, 3.63, -7.977], [-1.26, -0.723, -7.977], [-3.776, 3.631, -7.977], [-5.04, -2.905, -7.972], [-5.036, 1.455, -7.957], [-1.253, -0.724, -6.428], [-5.034, -2.906, -6.421], [-1.257, 3.634, -6.427], [-3.775, -0.729, -6.426], [-2.514, 1.456, -6.424], [-3.772, 3.633, -6.427], [-5.032, 1.45, -6.417], [-2.516, 4.362, -5.912], [-1.256, 2.182, -5.909], [0.005, 0.0, -5.908], [-3.772, -2.182, -5.912], [-2.514, -0.001, -5.918], [-3.774, 2.181, -5.909], [-5.034, -0.005, -5.908], [-1.258, 2.178, -4.366], [-5.034, -4.36, -4.367], [-2.518, 4.364, -4.369], [-3.775, -2.18, -4.369], [-2.518, 0.001, -4.375], [-3.773, 2.182, -4.368], [-5.033, -0.0, -4.367], [-5.034, -1.454, -3.855], [-1.257, 5.087, -3.855], [-3.774, 0.728, -3.855], [-5.033, 2.908, -3.855], [-1.259, 0.724, -3.855], [-2.514, 2.91, -3.855], [-2.517, -1.451, -3.855], [-5.036, -1.454, -2.313], [-1.259, 5.088, -2.313], [-3.777, 0.727, -2.313], [-5.036, 2.907, -2.313], [-1.259, 0.727, -2.313], [-2.518, 2.907, -2.313], [-2.518, -1.454, -2.313], [-3.777, -0.727, -1.799], [-5.036, 1.454, -1.799], [-2.518, 1.454, -1.799], [-3.777, 3.634, -1.799], [-5.036, -2.907, -1.799], [-1.259, 3.634, -1.799], [-1.259, -0.727, -1.799], [-3.777, -0.727, -0.257], [-5.036, 1.454, -0.257], [-2.518, 1.454, -0.257], [-3.777, 3.634, -0.257], [-5.036, -2.907, -0.257], [-1.259, 3.634, -0.257], [-1.259, -0.727, -0.257], [-2.518, 0.0, 0.257], [-3.777, 2.18, 0.257], [-1.259, 2.18, 0.257], [-2.518, 4.361, 0.257], [-3.777, -2.18, 0.257], [-5.036, 0.0, 0.257], [-1.259, 6.541, 0.257], [-2.518, 0.0, 1.799], [-3.777, 2.18, 1.799], [-1.259, 2.18, 1.799], [-2.518, 4.361, 1.799], [-3.777, -2.18, 1.799], [-5.036, 0.0, 1.799], [-1.259, 6.541, 1.799], [-1.259, 0.727, 2.313], [-2.518, 2.907, 2.313], [-5.036, -1.454, 2.313], [-1.259, 5.088, 2.313], [-2.518, -1.454, 2.313], [-3.777, 0.727, 2.313], [-5.036, 2.907, 2.313], [-1.262, 0.727, 3.856], [-2.52, 2.906, 3.857], [-5.036, -1.454, 3.857], [-1.262, 5.086, 3.854], [-2.518, -1.452, 3.854], [-3.777, 0.728, 3.854], [-5.038, 2.908, 3.854], [-5.037, 1.453, 4.361], [-2.519, 1.452, 4.372], [-3.775, -0.726, 4.368], [-3.779, 3.636, 4.366], [-1.261, -0.728, 4.37], [-1.26, 3.633, 4.368], [-5.037, -2.907, 4.37], [-5.037, 1.456, 5.9], [-2.52, 1.456, 5.92], [-3.772, -0.724, 5.917], [-1.261, 3.633, 5.918], [-5.039, -2.904, 5.918], [-1.261, -0.729, 5.918], [-3.78, 3.638, 5.914], [-3.784, 2.186, 6.408], [-5.032, 0.005, 6.404], [-5.037, -4.365, 6.406], [-1.262, 2.181, 6.426], [-2.515, 0.002, 6.429], [-3.78, -2.176, 6.425], [-2.522, 4.359, 6.426], [-5.031, 0.012, 7.978], [-3.789, 2.192, 7.979], [-1.261, 6.536, 7.972], [-1.262, 2.184, 8.014], [-2.512, 0.006, 8.032], [-3.786, -2.17, 8.028], [-2.522, 4.358, 8.03], [-3.777, 0.742, 8.446], [-1.256, 5.085, 8.445], [-5.052, 2.913, 8.444], [-1.244, 0.73, 8.455], [-5.049, -1.434, 8.454], [-2.53, 2.898, 8.458], [-2.522, -1.45, 8.488], [-5.679, -0.394, 10.523], [-5.027, -3.667, 10.498], [-3.171, 1.824, 10.538], [-2.514, -1.446, 10.781], [-1.625, 1.203, 13.173], [-4.735, 2.489, 13.196], [-2.137, 4.531, 13.277], [-4.207, -0.862, 13.272], [-5.459, 0.991, 15.975], [-3.014, 3.159, 16.004], [-4.904, -2.283, 16.008], [-2.309, -0.124, 15.97], [-3.981, 1.031, 18.986], [-1.376, 3.211, 18.946], [-3.262, -2.237, 18.926], [-0.834, -0.036, 18.984]]}}, {"contact_face": "(110)", "contact_strains_percent": [0.7, -4.9], "area_angstrom2": 22.0, "formula": "C88In10", "electron_barrier_eV": 4.0, "hole_barrier_eV": 1.29, "interface_energy_J_per_m2": 3.34, "k_mesh": [6, 6, 1], "largest_force_eV_per_angstrom": 0.332, "relaxation_settled": true, "thickest_mixed_layer_angstrom": 0.0, "contact_atoms": 10, "contact_atoms_over_3.6_angstrom_from_the_semiconductors": 6, "structure_from_the_learned_potential": {"lattice_angstrom": [[0.0, 4.361, 0.0], [-5.035, 0.0, 0.0], [2.215, -1.936, 34.792]], "species": ["In", "In", "C", "C", "C", "C", "C", "C", "C", "C", "C", "C", "C", "C", "C", "C", "C", "C", "C", "C", "C", "C", "C", "C", "C", "C", "C", "C", "C", "C", "C", "C", "C", "C", "C", "C", "C", "C", "C", "C", "C", "C", "C", "C", "C", "C", "C", "C", "C", "C", "C", "C", "C", "C", "C", "C", "C", "C", "C", "C", "C", "C", "C", "C", "C", "C", "C", "C", "C", "C", "C", "C", "C", "C", "C", "C", "C", "C", "C", "C", "C", "C", "C", "C", "C", "C", "C", "C", "C", "C", "In", "In", "In", "In", "In", "In", "In", "In"], "cartesian_positions_angstrom": [[-2.517, 1.156, -12.555], [-5.034, 3.132, -12.529], [-2.522, 0.011, -10.527], [-3.787, 2.178, -10.528], [-1.257, 2.176, -10.53], [0.0, 4.342, -10.513], [-2.522, 2.91, -10.097], [-3.782, 0.721, -10.059], [-1.257, 0.717, -10.064], [-0.004, 2.898, -10.02], [-2.514, 2.908, -8.48], [-3.779, 0.722, -8.466], [-1.262, 0.727, -8.472], [-5.033, 2.896, -8.46], [-2.521, 1.456, -7.971], [-3.771, 3.63, -7.964], [-1.258, 3.635, -7.967], [-0.002, 1.444, -7.957], [-2.519, 1.457, -6.42], [-3.778, 3.629, -6.417], [-1.259, 3.631, -6.422], [-5.033, 1.449, -6.416], [-0.002, 4.358, -5.906], [-2.518, -0.003, -5.909], [-3.779, 2.177, -5.9], [-1.255, 2.179, -5.91], [-0.003, -0.004, -4.364], [-2.516, -0.0, -4.369], [-1.259, 2.179, -4.37], [-3.777, 2.179, -4.361], [-3.774, 0.723, -3.854], [-0.002, 2.902, -3.85], [-1.262, 0.727, -3.851], [-2.517, 2.907, -3.855], [-3.777, 0.727, -2.313], [0.0, 2.907, -2.313], [-1.259, 0.727, -2.313], [-2.518, 2.907, -2.313], [-2.518, 1.454, -1.799], [-3.777, 3.634, -1.799], [0.0, 1.454, -1.799], [-1.259, 3.634, -1.799], [-2.518, 1.454, -0.257], [-3.777, 3.634, -0.257], [0.0, 1.454, -0.257], [-1.259, 3.634, -0.257], [-1.259, 2.18, 0.257], [-2.518, 4.361, 0.257], [-3.777, 2.18, 0.257], [0.0, 4.361, 0.257], [-1.259, 2.18, 1.799], [-2.518, 4.361, 1.799], [-3.777, 2.18, 1.799], [0.0, 4.361, 1.799], [0.0, 2.907, 2.313], [-1.259, 0.727, 2.313], [-2.518, 2.907, 2.313], [-3.777, 0.727, 2.313], [-0.002, 2.907, 3.852], [-1.26, 0.724, 3.853], [-2.521, 2.911, 3.853], [-3.779, 0.73, 3.855], [-2.517, 1.456, 4.363], [-0.005, 1.454, 4.369], [-1.261, 3.63, 4.366], [-3.781, 3.636, 4.367], [-2.516, 1.456, 5.902], [-1.256, 3.634, 5.906], [-5.032, 1.456, 5.908], [-3.774, 3.635, 5.908], [-2.514, 0.003, 6.418], [-3.772, 2.182, 6.417], [-5.035, 4.363, 6.418], [-1.258, 2.178, 6.416], [-3.773, 2.193, 7.959], [-2.514, 0.004, 7.964], [-5.03, 4.363, 7.965], [-1.258, 2.176, 7.965], [-3.771, 0.74, 8.456], [-2.512, 2.911, 8.468], [-5.036, 2.907, 8.466], [-1.255, 0.722, 8.478], [-3.776, 0.745, 10.011], [-2.519, 2.92, 10.054], [-5.026, 2.914, 10.057], [-1.254, 0.718, 10.09], [-3.776, 3.662, 10.502], [-2.518, 1.462, 10.507], [-5.03, 1.459, 10.519], [-1.251, 3.619, 10.525], [-3.784, 0.518, 12.524], [-1.327, 2.483, 12.572], [-2.893, 3.452, 15.125], [-0.341, 1.252, 15.128], [-2.879, 1.231, 17.522], [-0.371, 3.434, 17.452], [-2.873, 3.377, 19.945], [-0.355, 1.28, 19.869]]}, "structure_relaxed_in_r2scan": {"lattice_angstrom": [[0.0, 4.361, 0.0], [-5.035, 0.0, 0.0], [2.911, -2.595, 34.915]], "species": ["In", "In", "C", "C", "C", "C", "C", "C", "C", "C", "C", "C", "C", "C", "C", "C", "C", "C", "C", "C", "C", "C", "C", "C", "C", "C", "C", "C", "C", "C", "C", "C", "C", "C", "C", "C", "C", "C", "C", "C", "C", "C", "C", "C", "C", "C", "C", "C", "C", "C", "C", "C", "C", "C", "C", "C", "C", "C", "C", "C", "C", "C", "C", "C", "C", "C", "C", "C", "C", "C", "C", "C", "C", "C", "C", "C", "C", "C", "C", "C", "C", "C", "C", "C", "C", "C", "C", "C", "C", "C", "In", "In", "In", "In", "In", "In", "In", "In"], "cartesian_positions_angstrom": [[-2.269, 1.04, -12.567], [-4.826, 3.154, -12.522], [-2.515, 0.026, -10.513], [-3.789, 2.187, -10.514], [-1.257, 2.181, -10.51], [-0.006, 4.343, -10.501], [-2.521, 2.921, -10.103], [-3.79, 0.729, -10.077], [-1.248, 0.731, -10.051], [-0.007, 2.901, -10.019], [-2.517, 2.91, -8.487], [-3.778, 0.733, -8.476], [-1.256, 0.724, -8.473], [-5.035, 2.903, -8.464], [-2.515, 1.455, -7.975], [-3.777, 3.636, -7.975], [-1.257, 3.632, -7.97], [-0.003, 1.454, -7.967], [-2.518, 1.452, -6.424], [-3.777, 3.635, -6.425], [-1.253, 3.635, -6.423], [-5.035, 1.458, -6.421], [0.004, 4.366, -5.911], [-2.516, -0.003, -5.915], [-3.772, 2.182, -5.912], [-1.264, 2.181, -5.913], [0.001, -0.001, -4.369], [-2.519, -0.003, -4.369], [-1.262, 2.182, -4.37], [-3.772, 2.179, -4.368], [-3.777, 0.726, -3.853], [0.0, 2.905, -3.858], [-1.259, 0.728, -3.856], [-2.517, 2.906, -3.852], [-3.777, 0.727, -2.313], [0.0, 2.907, -2.313], [-1.259, 0.727, -2.313], [-2.518, 2.907, -2.313], [-2.518, 1.454, -1.799], [-3.777, 3.634, -1.799], [0.0, 1.454, -1.799], [-1.259, 3.634, -1.799], [-2.518, 1.454, -0.257], [-3.777, 3.634, -0.257], [0.0, 1.454, -0.257], [-1.259, 3.634, -0.257], [-1.259, 2.18, 0.257], [-2.518, 4.361, 0.257], [-3.777, 2.18, 0.257], [0.0, 4.361, 0.257], [-1.259, 2.18, 1.799], [-2.518, 4.361, 1.799], [-3.777, 2.18, 1.799], [0.0, 4.361, 1.799], [0.0, 2.907, 2.313], [-1.259, 0.727, 2.313], [-2.518, 2.907, 2.313], [-3.777, 0.727, 2.313], [-0.002, 2.908, 3.854], [-1.256, 0.727, 3.856], [-2.519, 2.907, 3.856], [-3.776, 0.729, 3.854], [-2.516, 1.453, 4.368], [0.002, 1.456, 4.37], [-1.26, 3.634, 4.369], [-3.778, 3.637, 4.365], [-2.51, 1.457, 5.911], [-1.253, 3.64, 5.913], [-5.029, 1.459, 5.914], [-3.772, 3.635, 5.908], [-2.513, 0.003, 6.422], [-3.769, 2.185, 6.424], [-5.029, 4.365, 6.422], [-1.253, 2.184, 6.425], [-3.778, 2.184, 7.969], [-2.515, -0.003, 7.97], [-5.036, 4.368, 7.972], [-1.253, 2.186, 7.979], [-3.769, 0.732, 8.462], [-2.518, 2.907, 8.474], [-5.031, 2.915, 8.484], [-1.261, 0.729, 8.482], [-3.768, 0.736, 10.019], [-2.522, 2.916, 10.047], [-5.025, 2.906, 10.083], [-1.258, 0.722, 10.093], [-3.772, 3.653, 10.501], [-2.517, 1.464, 10.501], [-5.026, 1.447, 10.515], [-1.258, 3.62, 10.52], [-4.101, 0.479, 12.52], [-1.642, 2.575, 12.566], [-2.745, 3.513, 15.208], [-0.194, 1.33, 15.193], [-2.872, 1.349, 17.462], [-0.363, 3.528, 17.462], [-3.106, 3.551, 19.733], [-0.617, 1.357, 19.759]]}}, {"contact_face": "(001)", "contact_strains_percent": [-1.2, -4.9], "area_angstrom2": 49.4, "formula": "C162In30", "electron_barrier_eV": 4.09, "hole_barrier_eV": 1.21, "interface_energy_J_per_m2": 3.49, "k_mesh": [6, 2, 1], "largest_force_eV_per_angstrom": 0.347, "relaxation_settled": true, "thickest_mixed_layer_angstrom": 0.0, "contact_atoms": 30, "contact_atoms_over_3.6_angstrom_from_the_semiconductors": 20, "structure_from_the_learned_potential": {"lattice_angstrom": [[0.0, 4.361, 0.0], [-11.33, -2.18, 0.0], [1.66, -0.037, 34.57]], "species": ["In", "In", "In", "In", "In", "In", "In", "In", "In", "In", "C", "C", "C", "C", "C", "C", "C", "C", "C", "C", "C", "C", "C", "C", "C", "C", "C", "C", "C", "C", "C", "C", "C", "C", "C", "C", "C", "C", "C", "C", "C", "C", "C", "C", "C", "C", "C", "C", "C", "C", "C", "C", "C", "C", "C", "C", "C", "C", "C", "C", "C", "C", "C", "C", "C", "C", "C", "C", "C", "C", "C", "C", "C", "C", "C", "C", "C", "C", "C", "C", "C", "C", "C", "C", "C", "C", "C", "C", "C", "C", "C", "C", "C", "C", "C", "C", "C", "C", "C", "C", "C", "C", "C", "C", "C", "C", "C", "C", "C", "C", "C", "C", "C", "C", "C", "C", "C", "C", "C", "C", "C", "C", "C", "C", "C", "C", "C", "C", "C", "C", "C", "C", "C", "C", "C", "C", "C", "C", "C", "C", "C", "C", "C", "C", "C", "C", "C", "C", "C", "C", "C", "C", "C", "C", "C", "C", "C", "C", "C", "C", "C", "C", "C", "C", "C", "C", "C", "C", "C", "C", "C", "C", "In", "In", "In", "In", "In", "In", "In", "In", "In", "In", "In", "In", "In", "In", "In", "In", "In", "In", "In", "In"], "cartesian_positions_angstrom": [[-8.083, 0.679, -13.317], [-10.344, -1.501, -13.301], [-5.79, 2.859, -13.32], [-3.544, 0.682, -13.29], [-1.276, 2.856, -13.269], [-6.942, -0.385, -10.596], [-9.167, 1.845, -10.577], [-2.413, -0.308, -10.568], [-0.128, 1.739, -10.538], [-4.751, 1.734, -10.551], [-8.821, 0.742, -8.483], [-2.526, 2.924, -8.48], [-7.562, -1.436, -8.476], [-1.255, 0.73, -8.467], [-3.785, 0.738, -8.477], [-10.087, -1.451, -8.47], [-6.294, 0.718, -8.477], [-5.039, 2.898, -8.46], [-0.007, 2.899, -8.456], [-8.827, -0.714, -8.038], [-7.554, 1.46, -8.032], [-2.52, 1.465, -8.031], [-3.784, -0.718, -8.014], [-1.266, 3.634, -8.004], [-10.078, 1.456, -8.003], [-6.295, -0.731, -7.998], [-5.045, 1.448, -7.978], [-0.004, 1.454, -7.968], [-7.549, 1.458, -6.43], [-8.814, -0.719, -6.434], [-1.259, 3.633, -6.416], [-3.78, 3.636, -6.42], [-2.521, 1.459, -6.422], [-10.073, 1.454, -6.418], [-6.291, -0.728, -6.42], [-5.033, 1.451, -6.411], [-0.003, 1.448, -6.408], [-2.52, 0.005, -5.92], [-8.808, 2.185, -5.918], [-7.553, 0.0, -5.914], [-3.776, 2.182, -5.915], [-10.073, -0.002, -5.912], [-1.262, 2.178, -5.916], [-5.035, 0.001, -5.906], [-0.003, -0.001, -5.906], [-6.292, 2.181, -5.912], [-2.515, 0.002, -4.37], [-8.815, 2.184, -4.366], [-3.776, 2.182, -4.368], [-7.553, 0.003, -4.363], [-10.07, 0.003, -4.364], [-5.035, -0.003, -4.362], [-1.257, 2.183, -4.369], [-11.329, 2.182, -4.362], [-6.299, 2.18, -4.365], [-5.038, 2.906, -3.849], [-2.517, 2.908, -3.852], [-3.774, 0.726, -3.854], [0.0, 2.911, -3.849], [-1.259, 0.729, -3.852], [-8.811, 0.73, -3.852], [-10.071, -1.449, -3.85], [-6.293, 0.726, -3.85], [-7.558, -1.451, -3.85], [-5.036, 2.907, -2.313], [-2.518, 2.907, -2.313], [-3.777, 0.727, -2.313], [0.0, 2.907, -2.313], [-1.259, 0.727, -2.313], [-8.812, 0.727, -2.313], [-10.071, -1.454, -2.313], [-6.294, 0.727, -2.313], [-7.553, -1.454, -2.313], [-3.777, -0.727, -1.799], [-1.259, 3.634, -1.799], [-2.518, 1.454, -1.799], [-10.071, 1.454, -1.799], [0.0, 1.454, -1.799], [-7.553, 1.454, -1.799], [-8.812, -0.727, -1.799], [-5.036, 1.454, -1.799], [-6.294, -0.727, -1.799], [-3.777, -0.727, -0.257], [-1.259, 3.634, -0.257], [-2.518, 1.454, -0.257], [-10.071, 1.454, -0.257], [0.0, 1.454, -0.257], [-7.553, 1.454, -0.257], [-8.812, -0.727, -0.257], [-5.036, 1.454, -0.257], [-6.294, -0.727, -0.257], [-2.518, 0.0, 0.257], [0.0, 4.361, 0.257], [-1.259, 2.18, 0.257], [-8.812, 2.18, 0.257], [-10.071, 0.0, 0.257], [-6.294, 2.18, 0.257], [-7.553, 0.0, 0.257], [-3.777, 2.18, 0.257], [-5.036, 0.0, 0.257], [-2.518, 0.0, 1.799], [0.0, 4.361, 1.799], [-1.259, 2.18, 1.799], [-8.812, 2.18, 1.799], [-10.071, 0.0, 1.799], [-6.294, 2.18, 1.799], [-7.553, 0.0, 1.799], [-3.777, 2.18, 1.799], [-5.036, 0.0, 1.799], [-1.259, 0.727, 2.313], [-10.071, -1.454, 2.313], [0.0, 2.907, 2.313], [-7.553, -1.454, 2.313], [-8.812, 0.727, 2.313], [-5.036, 2.907, 2.313], [-6.294, 0.727, 2.313], [-2.518, 2.907, 2.313], [-3.777, 0.727, 2.313], [-1.254, 0.729, 3.852], [-10.068, -1.452, 3.848], [0.001, 2.908, 3.85], [-7.549, -1.452, 3.852], [-8.806, 0.724, 3.85], [-5.032, 2.906, 3.85], [-6.294, 0.729, 3.85], [-2.514, 2.905, 3.854], [-3.773, 0.729, 3.85], [-3.774, -0.724, 4.361], [-5.034, 1.453, 4.364], [-8.809, -0.728, 4.365], [0.004, 1.455, 4.36], [-10.067, 1.456, 4.358], [-2.513, 1.451, 4.369], [-7.551, 1.454, 4.366], [-6.289, -0.726, 4.362], [-1.257, 3.635, 4.366], [-5.032, 1.457, 5.908], [-3.767, 3.635, 5.907], [-10.065, 1.458, 5.901], [0.003, 1.453, 5.903], [-8.809, -0.73, 5.911], [-2.514, 1.452, 5.917], [-6.293, -0.723, 5.912], [-7.553, 1.453, 5.915], [-1.256, 3.634, 5.916], [-5.028, 0.003, 6.413], [-3.773, 2.184, 6.412], [-8.811, 2.18, 6.422], [-10.069, 0.007, 6.402], [-1.253, 2.176, 6.422], [-6.292, 2.18, 6.424], [-2.513, -0.001, 6.427], [-7.553, -0.003, 6.428], [-11.322, -2.179, 6.412], [-10.074, 0.01, 7.961], [-5.034, 0.009, 7.986], [-3.785, 2.191, 7.975], [-8.817, 2.184, 8.006], [-11.326, 2.184, 7.995], [-6.296, 2.185, 8.023], [-1.264, 2.177, 8.033], [-2.523, -0.003, 8.022], [-7.566, -0.007, 8.038], [-10.072, -1.437, 8.457], [-5.033, 2.921, 8.466], [-6.298, 0.721, 8.473], [-3.779, 0.743, 8.456], [-8.826, 0.732, 8.477], [0.002, 2.911, 8.472], [-7.561, 2.895, 8.489], [-1.257, 0.712, 8.474], [-2.53, 2.901, 8.478], [-10.066, -0.213, 10.516], [-3.332, 1.94, 10.554], [-5.487, -0.271, 10.576], [-7.732, 1.823, 10.595], [-0.991, 4.031, 10.587], [-10.932, -1.516, 13.271], [-1.898, 2.832, 13.298], [-8.691, 0.651, 13.303], [-4.146, 0.662, 13.32], [-6.421, 2.842, 13.336], [-1.874, 0.627, 15.971], [-10.95, 0.629, 15.941], [-6.418, 0.632, 15.976], [-4.146, 2.811, 15.979], [-8.687, -1.553, 15.98], [-4.162, 0.646, 18.606], [-1.889, 2.827, 18.607], [-8.705, 0.643, 18.602], [-6.433, 2.824, 18.618], [-10.966, -1.536, 18.636]]}, "structure_relaxed_in_r2scan": {"lattice_angstrom": [[0.0, 4.361, 0.0], [-11.33, -2.18, 0.0], [1.56, 0.022, 34.532]], "species": ["In", "In", "In", "In", "In", "In", "In", "In", "In", "In", "C", "C", "C", "C", "C", "C", "C", "C", "C", "C", "C", "C", "C", "C", "C", "C", "C", "C", "C", "C", "C", "C", "C", "C", "C", "C", "C", "C", "C", "C", "C", "C", "C", "C", "C", "C", "C", "C", "C", "C", "C", "C", "C", "C", "C", "C", "C", "C", "C", "C", "C", "C", "C", "C", "C", "C", "C", "C", "C", "C", "C", "C", "C", "C", "C", "C", "C", "C", "C", "C", "C", "C", "C", "C", "C", "C", "C", "C", "C", "C", "C", "C", "C", "C", "C", "C", "C", "C", "C", "C", "C", "C", "C", "C", "C", "C", "C", "C", "C", "C", "C", "C", "C", "C", "C", "C", "C", "C", "C", "C", "C", "C", "C", "C", "C", "C", "C", "C", "C", "C", "C", "C", "C", "C", "C", "C", "C", "C", "C", "C", "C", "C", "C", "C", "C", "C", "C", "C", "C", "C", "C", "C", "C", "C", "C", "C", "C", "C", "C", "C", "C", "C", "C", "C", "C", "C", "C", "C", "C", "C", "C", "C", "In", "In", "In", "In", "In", "In", "In", "In", "In", "In", "In", "In", "In", "In", "In", "In", "In", "In", "In", "In"], "cartesian_positions_angstrom": [[-8.063, 0.665, -13.344], [-10.325, -1.511, -13.296], [-5.784, 2.845, -13.318], [-3.53, 0.672, -13.315], [-1.254, 2.843, -13.342], [-6.93, -0.402, -10.568], [-9.195, 1.809, -10.551], [-2.41, -0.386, -10.579], [-0.143, 1.767, -10.532], [-4.699, 1.762, -10.524], [-8.815, 0.747, -8.465], [-2.518, 2.925, -8.478], [-7.554, -1.446, -8.463], [-1.261, 0.733, -8.466], [-3.783, 0.732, -8.46], [-10.073, -1.456, -8.466], [-6.29, 0.723, -8.454], [-5.041, 2.896, -8.443], [0.004, 2.899, -8.436], [-8.817, -0.716, -8.035], [-7.546, 1.456, -8.03], [-2.522, 1.466, -8.05], [-3.782, -0.728, -8.021], [-1.256, 3.639, -8.016], [-10.074, 1.458, -7.992], [-6.293, -0.727, -7.988], [-5.038, 1.448, -7.976], [0.0, 1.444, -7.978], [-7.549, 1.455, -6.433], [-8.816, -0.721, -6.431], [-1.253, 3.635, -6.429], [-3.785, 3.632, -6.431], [-2.515, 1.457, -6.443], [-10.075, 1.45, -6.419], [-6.292, -0.73, -6.417], [-5.043, 1.445, -6.416], [0.005, 1.446, -6.414], [-2.521, -0.001, -5.93], [-8.81, 2.183, -5.929], [-7.554, -0.0, -5.926], [-3.779, 2.175, -5.923], [-10.072, 0.001, -5.914], [-1.254, 2.179, -5.921], [-5.036, -0.006, -5.914], [0.002, -0.005, -5.911], [-6.294, 2.18, -5.914], [-2.516, -0.004, -4.37], [-8.81, 2.179, -4.374], [-3.775, 2.178, -4.371], [-7.556, -0.0, -4.372], [-10.069, -0.004, -4.369], [-5.037, -0.007, -4.371], [-1.258, 2.177, -4.371], [-11.324, 2.179, -4.37], [-6.296, 2.176, -4.371], [-5.037, 2.901, -3.858], [-2.516, 2.9, -3.858], [-3.779, 0.724, -3.857], [0.001, 2.906, -3.857], [-1.253, 0.723, -3.857], [-8.814, 0.726, -3.854], [-10.068, -1.456, -3.855], [-6.294, 0.726, -3.855], [-7.551, -1.458, -3.86], [-5.036, 2.907, -2.313], [-2.518, 2.907, -2.313], [-3.777, 0.727, -2.313], [0.0, 2.907, -2.313], [-1.259, 0.727, -2.313], [-8.812, 0.727, -2.313], [-10.071, -1.454, -2.313], [-6.294, 0.727, -2.313], [-7.553, -1.454, -2.313], [-3.777, -0.727, -1.799], [-1.259, 3.634, -1.799], [-2.518, 1.454, -1.799], [-10.071, 1.454, -1.799], [0.0, 1.454, -1.799], [-7.553, 1.454, -1.799], [-8.812, -0.727, -1.799], [-5.036, 1.454, -1.799], [-6.294, -0.727, -1.799], [-3.777, -0.727, -0.257], [-1.259, 3.634, -0.257], [-2.518, 1.454, -0.257], [-10.071, 1.454, -0.257], [0.0, 1.454, -0.257], [-7.553, 1.454, -0.257], [-8.812, -0.727, -0.257], [-5.036, 1.454, -0.257], [-6.294, -0.727, -0.257], [-2.518, 0.0, 0.257], [0.0, 4.361, 0.257], [-1.259, 2.18, 0.257], [-8.812, 2.18, 0.257], [-10.071, 0.0, 0.257], [-6.294, 2.18, 0.257], [-7.553, 0.0, 0.257], [-3.777, 2.18, 0.257], [-5.036, 0.0, 0.257], [-2.518, 0.0, 1.799], [0.0, 4.361, 1.799], [-1.259, 2.18, 1.799], [-8.812, 2.18, 1.799], [-10.071, 0.0, 1.799], [-6.294, 2.18, 1.799], [-7.553, 0.0, 1.799], [-3.777, 2.18, 1.799], [-5.036, 0.0, 1.799], [-1.259, 0.727, 2.313], [-10.071, -1.454, 2.313], [0.0, 2.907, 2.313], [-7.553, -1.454, 2.313], [-8.812, 0.727, 2.313], [-5.036, 2.907, 2.313], [-6.294, 0.727, 2.313], [-2.518, 2.907, 2.313], [-3.777, 0.727, 2.313], [-1.259, 0.727, 3.858], [-10.074, -1.455, 3.858], [0.003, 2.907, 3.856], [-7.556, -1.455, 3.855], [-8.815, 0.724, 3.859], [-5.035, 2.902, 3.856], [-6.291, 0.726, 3.858], [-2.52, 2.902, 3.857], [-3.779, 0.727, 3.858], [-3.775, -0.728, 4.369], [-5.036, 1.452, 4.375], [-8.812, -0.73, 4.371], [-0.002, 1.455, 4.37], [-10.07, 1.454, 4.371], [-2.517, 1.45, 4.376], [-7.554, 1.451, 4.369], [-6.297, -0.731, 4.37], [-1.26, 3.63, 4.37], [-5.036, 1.452, 5.914], [-3.777, 3.631, 5.913], [-10.067, 1.453, 5.912], [-0.0, 1.455, 5.917], [-8.813, -0.729, 5.92], [-2.516, 1.447, 5.93], [-6.292, -0.729, 5.924], [-7.552, 1.449, 5.928], [-1.256, 3.631, 5.929], [-5.03, 0.003, 6.412], [-3.782, 2.179, 6.419], [-8.816, 2.178, 6.428], [-10.073, 0.003, 6.41], [-1.255, 2.173, 6.437], [-6.288, 2.176, 6.423], [-2.521, -0.009, 6.436], [-7.553, -0.008, 6.434], [-11.32, -2.18, 6.416], [-10.07, 0.001, 7.971], [-5.027, 0.002, 7.979], [-3.78, 2.184, 7.986], [-8.811, 2.174, 8.011], [-11.321, 2.181, 7.993], [-6.296, 2.172, 8.014], [-1.26, 2.176, 8.042], [-2.518, -0.013, 8.034], [-7.562, -0.016, 8.04], [-10.066, -1.448, 8.439], [-5.042, 2.91, 8.44], [-6.296, 0.711, 8.449], [-3.774, 0.732, 8.453], [-8.818, 0.722, 8.468], [0.004, 2.908, 8.445], [-7.553, 2.887, 8.474], [-1.254, 0.711, 8.462], [-2.523, 2.892, 8.471], [-9.973, -0.301, 10.52], [-3.214, 1.878, 10.534], [-5.435, -0.319, 10.556], [-7.697, 1.837, 10.575], [-0.882, 4.032, 10.576], [-11.021, -1.471, 13.303], [-1.985, 2.882, 13.3], [-8.772, 0.696, 13.31], [-4.224, 0.699, 13.307], [-6.507, 2.892, 13.318], [-1.918, 0.652, 15.923], [-10.997, 0.661, 15.86], [-6.452, 0.657, 15.884], [-4.195, 2.841, 15.9], [-8.724, -1.522, 15.937], [-4.159, 0.65, 18.598], [-1.894, 2.838, 18.565], [-8.691, 0.652, 18.572], [-6.425, 2.836, 18.582], [-10.957, -1.528, 18.606]]}}], "notes_on_the_results": {"notes": ["the learned potential has this contact's own cell up to 4% from r²SCAN's, so its choice of cells, and the strain energy that the interface energy rests on, are less sure"]}, "run_times": ["structure search with the learned potential PET-MAD, 5 runs (98 to 192 atoms): 775 to 1,599 s each on 16 vCPUs (AMD EPYC, Intel Xeon).", "r²SCAN relaxation in our DFT code, 4 runs (98 to 192 atoms): 166 to 197 s each on 16 vCPUs (AMD EPYC, Intel Xeon).", "r²SCAN single point in our DFT code (164 atoms): 917 s on 16 vCPUs (Intel Xeon).", "r²SCAN single point in our DFT code, 3 runs (98 to 192 atoms): 86 to 195 s each on 16 vCPUs (AMD EPYC, Intel Xeon)."]}